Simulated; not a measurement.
{"subject": "A step of wet etching: the Si–N bond of Si(NH₂)(OH)₂–NH₂, attacked in water by water, helped by H₃PO₄, with 3 further water molecules", "context": "The cluster is a free molecule that stands for one site of silicon nitride, with no lattice to hold it. The etchant is met in hot phosphoric acid. Clusters and etchants are crossed systematically, so this needn't be a workable etch, and one step's rate isn't a film's etch rate.", "cluster_smiles": "N[Si:1](O)(O)[NH2:2]", "etchant_smiles": "[OH2:3].OP(O)(O)=O", "numbered_atoms": "1 is the centre, 2 leaves it, and 3 or an atom like it attacks. Protons on N, O, S and halogens are free to move, so the names are of the starting forms.", "total_charge": 0, "method": {"search": "A learned potential (OrbMol-v2), with a correction for the solvent that we fitted to DFT, searched at random for the complexes, intermediates and saddles, with protons passing directly or by way of the other molecules. It kept only paths on which the named etchant breaks the named bond, though a water may bind the centre too, and which leave the cluster's other bonds whole. So an attack by another of the molecules, on another bond or on a capping group may be faster. Most of that search ran on a quicker network that we taught to copy the potential, which then refined the lowest. All structures are closed shells, so no path by way of radicals, or of the solid's own electrons and holes, was searched.", "structures_and_vibrations": "B3LYP-D4 in PySCF, in a C-PCM continuum of water with SMD's radii (but at least 2 Å for metals), then converged the lowest candidates, followed each saddle downhill to both its ends by relaxations in short steps, and gave the vibrations, by differences of its forces. Its basis is def2-SVP on H to F, and def2-TZVP on heavier atoms without the main groups' f functions, with diffuse functions on N, chalcogens and halogens. Every structure, vibration and energy here is from DFT or beyond. ", "energies": "Final energies are single points by PySCF, in the def2-TZVPD basis with density fitting, in SMD's continuum of water at 25 °C, with SMD18's radii for Br and I and at least 2 Å for each metal. Elements past Kr have def2's scalar-relativistic core potentials, and there is no other relativity, no spin–orbit coupling and no counterpoise correction. The second continuum is C-PCM, with 1.2 times the van der Waals radii (1.32 Å for H, and at least 2.4 Å for metals) and no surface tensions. The values in a vacuum are on the same structures. There most ions with two or more negative charges don't bind their last electrons, which only the basis holds in. CCSD(T) is a composite estimate of its basis limit in a vacuum, with ωB97M-V's solvation energy added: Hartree–Fock in quadruple zeta, MP2's correlation extrapolated from triple and quadruple zeta (both by PySCF), and Psi4's DLPNO-CCSD(T) less its local MP2 in triple zeta, with its normal cut-offs, but for a tight one on pairs and looser ones on triples. The bases are jun-cc-pV(n+d)Z for H, B to F and Al to Cl, cc-pwCVnZ for the d block, and aug-cc-pwCVnZ less its highest diffuse shell for the heavier p block, with core potentials from Cu on. The d block's outer cores and the heavier p block's d shells are correlated, and other cores are frozen. On 14 small reactions of ours, the local approximation was 0.014 eV (0.6% of their mean size) from canonical CCSD(T) on average, and at most 0.04 eV (3%), and bound every complex a little too weakly.", "charges_and_bond_orders": "Charges, Wiberg's bond orders (both in intrinsic atomic orbitals) and frontier levels are ωB97M-V's in SMD. Atoms are numbered by their lines in that point's own structure, and angles are in degrees.", "free_energies": "A free energy adds to each method's energy the zero-point and thermal terms of a rigid rotor and harmonic oscillator, with Grimme's free-rotor entropy for soft modes, at 1 mol/L. Each state is the lowest arrangement that was found for it, with no symmetry number or entropy of conformers, so values are for one bond. Changes of conformer and of hydrogen bonds, the moves of protons away from an intermediate's centre or within the reactants' and products' complexes, and a metal's uptake of water are all taken to be fast.", "barriers_and_rates": "The barrier is the largest rise in free energy along the path, from the separate reactants, their complex, or any intermediate that is reached before that rise's top. B3LYP-D4, with estimated thermal terms, judges which minima off the path are so reached. But where such a minimum seemed deep enough to raise the barrier, and its way in lay within about 30 kJ/mol of that top, ωB97M-V at 25 °C settles it for all methods. Every method's barrier is along the path that is lowest by ωB97M-V, which needn't be its own lowest. Rates are Eyring's, with no tunnelling or recrossing. The continuum is that of pure water at 25 °C at every temperature, which is a rough stand-in for a hot or concentrated bath, and its own entropy is counted in the energy. Bringing molecules together costs a gas's entropy here, so a barrier from the separate reactants probably grows too fast with temperature, by roughly 15 kJ/mol in 100 K, and these rates give no reliable activation energy."}, "known_errors": "These calculations missed their check against measurements, in every method. On 31 measured rates of molecules in water, ωB97M-V's barriers are 13 kJ/mol (17%) off on average, which is over a hundredfold in rate. It orders 49 of 53 clearly different pairs of molecules' rates rightly, but its differences are about as far off as the measured ones are large. Against 19 etch rates of Si, Ge and their compounds, each taken as one site's barrier, it's 27 kJ/mol (30%) off, and orders only 16 of 21 clear pairs rightly, so it doesn't predict selectivities. Its 22 activation energies are 30 kJ/mol (51%) too low on average. No molecule tested an oxidation, fluoride's attack on Si, or any bond of Si or Ge but Si–O, and nothing tested HfO₂, ZrO₂, a low-k film or any III–V compound but AlN. For Si–N bonds, ωB97M-V's barriers are 38 kJ/mol (40%) too low on average against six etch rates of silicon nitride, and they wrongly make it faster than silica in dilute HF. Water's own path also runs in such a bath, so a barrier above water's doesn't mean that this etchant slows the step. In our own tests, three new searches in place of the one, with an earlier and less thorough way of following them up, moved 102 barriers by 4 kJ/mol (6%) on average, 13 of them by over 10, and by at most 26. Converging and vibrating the structures again in a triple-zeta basis on every atom moved 21 smaller cases' barriers by 1.2 kJ/mol (1.4%) on average, and by at most 4. The forces leave out the grid's response. Adding it, on a finer grid, moved 34 structures' free energies by 0.3 kJ/mol on average (0.4% of a typical barrier), and by at most 3.", "separate_reactants": {"about": "The zero of every level is the cluster alone at 1 mol/L, and the etchant together with its waters at 1 mol/L, each in the continuum.", "cluster": {"centre": "Si2", "centre's_charge": 1.85, "centre's_neighbours": [{"atoms": "Si2–N3", "group": "NH₂, which leaves", "length_ang": 1.702, "bond_order": 0.83, "charge": -1.07, "hydrogen_bonds_accepted": 0}, {"atoms": "Si2–N1", "group": "NH₂", "length_ang": 1.699, "bond_order": 0.83, "charge": -1.06, "hydrogen_bonds_accepted": 0, "angle_from_the_leaving_atom": 107}, {"atoms": "Si2–O4", "group": "OH", "length_ang": 1.661, "bond_order": 0.71, "charge": -0.93, "hydrogen_bonds_accepted": 0, "angle_from_the_leaving_atom": 106}, {"atoms": "Si2–O5", "group": "OH", "length_ang": 1.656, "bond_order": 0.71, "charge": -0.93, "hydrogen_bonds_accepted": 0, "angle_from_the_leaving_atom": 119}], "highest_filled_eV": -9.861, "lowest_empty_eV": 0.706}, "etchant_with_its_waters": {"molecules": "H₃PO₄ + 4 H₂O", "highest_filled_eV": -11.133}}, "mechanism": "associative: the centre takes a new group, and the bond breaks afterwards", "lowest_path_found": [{"point": "the reactants' complex", "molecules": "SiH₇N₂O₂⁺ + H₂PO₄⁻ + 4 H₂O", "free_energy_at_25_C_kJ_per_mol": {"ωB97M-V": -9.5, "PBE0-D3(BJ)": -22.5, "r²SCAN-D4": -22.9, "LC-ωPBE-D3(BJ)": -15.2, "ωB97M-V in C-PCM": -7.8}, "energy_without_thermal_terms_by_ωB97M-V_kJ_per_mol": -77.2, "centre": "Si2", "centre's_charge": 1.9, "centre's_neighbours": [{"atoms": "Si2–N5", "group": "NH₃, which leaves", "length_ang": 1.845, "bond_order": 0.52, "charge": -0.81, "hydrogen_bonds_accepted": 0}, {"atoms": "Si2–N1", "group": "NH₂", "length_ang": 1.676, "bond_order": 0.88, "charge": -1.06, "hydrogen_bonds_accepted": 0, "angle_from_the_leaving_atom": 112}, {"atoms": "Si2–O3", "group": "OH", "length_ang": 1.625, "bond_order": 0.77, "charge": -0.91, "hydrogen_bonds_accepted": 1, "angle_from_the_leaving_atom": 102}, {"atoms": "Si2–O4", "group": "OH", "length_ang": 1.611, "bond_order": 0.83, "charge": -0.92, "hydrogen_bonds_accepted": 0, "angle_from_the_leaving_atom": 105}], "imaginary_modes_counted_as_real_per_cm": ["16i"]}, {"point": "saddle 1", "what": "Between the two ends of its descents, Si2–O12 forms.", "unstable_mode_per_cm": "125i", "that_mode_mostly_changes": ["Si2–O12"], "free_energy_at_25_C_kJ_per_mol": {"ωB97M-V": 2.1, "PBE0-D3(BJ)": 0.5, "r²SCAN-D4": -5.8, "LC-ωPBE-D3(BJ)": 1.3, "ωB97M-V in C-PCM": 4.2}, "energy_without_thermal_terms_by_ωB97M-V_kJ_per_mol": -70.2, "centre": "Si2", "centre's_charge": 1.83, "centre's_neighbours": [{"atoms": "Si2–N5", "group": "NH₃, which leaves", "length_ang": 1.885, "bond_order": 0.5, "charge": -0.77, "hydrogen_bonds_accepted": 0}, {"atoms": "Si2–N1", "group": "NH₂", "length_ang": 1.685, "bond_order": 0.88, "charge": -1.04, "hydrogen_bonds_accepted": 0, "angle_from_the_leaving_atom": 96}, {"atoms": "Si2–O3", "group": "OH", "length_ang": 1.647, "bond_order": 0.74, "charge": -0.9, "hydrogen_bonds_accepted": 1, "angle_from_the_leaving_atom": 95}, {"atoms": "Si2–O4", "group": "OH", "length_ang": 1.63, "bond_order": 0.78, "charge": -0.94, "hydrogen_bonds_accepted": 0, "angle_from_the_leaving_atom": 98}, {"atoms": "Si2–O12", "group": "OH₂", "length_ang": 2.38, "bond_order": 0.19, "charge": -0.75, "hydrogen_bonds_accepted": 0, "angle_from_the_leaving_atom": 176}]}, {"point": "intermediate 1", "what": "an adduct", "molecules": "SiH₉N₂O₃⁺ + H₂PO₄⁻ + 3 H₂O", "free_energy_at_25_C_kJ_per_mol": {"ωB97M-V": -12.5, "PBE0-D3(BJ)": -13.5, "r²SCAN-D4": -22.0, "LC-ωPBE-D3(BJ)": -14.5, "ωB97M-V in C-PCM": -10.0}, "energy_without_thermal_terms_by_ωB97M-V_kJ_per_mol": -92.9, "note": "It's the same molecule as intermediate 2, but for its conformer and any protons away from the centre, with a like group named as the one that leaves. So no saddle need be crossed between them.", "centre": "Si2", "centre's_charge": 1.8, "centre's_neighbours": [{"atoms": "Si2–N5", "group": "NH₃, which leaves", "length_ang": 1.95, "bond_order": 0.44, "charge": -0.76, "hydrogen_bonds_accepted": 0}, {"atoms": "Si2–N1", "group": "NH₂", "length_ang": 1.704, "bond_order": 0.84, "charge": -1.04, "hydrogen_bonds_accepted": 0, "angle_from_the_leaving_atom": 91}, {"atoms": "Si2–O3", "group": "OH", "length_ang": 1.665, "bond_order": 0.7, "charge": -0.91, "hydrogen_bonds_accepted": 1, "angle_from_the_leaving_atom": 88}, {"atoms": "Si2–O4", "group": "OH", "length_ang": 1.659, "bond_order": 0.73, "charge": -0.94, "hydrogen_bonds_accepted": 0, "angle_from_the_leaving_atom": 88}, {"atoms": "Si2–O12", "group": "OH₂", "length_ang": 1.909, "bond_order": 0.41, "charge": -0.71, "hydrogen_bonds_accepted": 0, "angle_from_the_leaving_atom": 178}]}, {"point": "intermediate 2", "what": "an adduct", "molecules": "SiH₉N₂O₃⁺ + H₂PO₄⁻ + 3 H₂O", "free_energy_at_25_C_kJ_per_mol": {"ωB97M-V": -12.8, "PBE0-D3(BJ)": -18.6, "r²SCAN-D4": -25.1, "LC-ωPBE-D3(BJ)": -17.9, "ωB97M-V in C-PCM": -6.5}, "energy_without_thermal_terms_by_ωB97M-V_kJ_per_mol": -90.1, "note": "It's the same molecule as intermediate 1, but for its conformer and any protons away from the centre, with a like group named as the one that leaves. So no saddle need be crossed between them.", "centre": "Si2", "centre's_charge": 1.83, "centre's_neighbours": [{"atoms": "Si2–N5", "group": "NH₂, which leaves", "length_ang": 1.742, "bond_order": 0.74, "charge": -1.01, "hydrogen_bonds_accepted": 1}, {"atoms": "Si2–N1", "group": "NH₃", "length_ang": 1.935, "bond_order": 0.46, "charge": -0.77, "hydrogen_bonds_accepted": 0, "angle_from_the_leaving_atom": 93}, {"atoms": "Si2–O3", "group": "OH", "length_ang": 1.642, "bond_order": 0.77, "charge": -0.94, "hydrogen_bonds_accepted": 0, "angle_from_the_leaving_atom": 119}, {"atoms": "Si2–O4", "group": "OH", "length_ang": 1.659, "bond_order": 0.73, "charge": -0.91, "hydrogen_bonds_accepted": 0, "angle_from_the_leaving_atom": 122}, {"atoms": "Si2–O6", "group": "OH₂", "length_ang": 1.925, "bond_order": 0.4, "charge": -0.71, "hydrogen_bonds_accepted": 0, "angle_from_the_leaving_atom": 87}]}, {"point": "saddle 2", "what": "Between the two ends of its descents, H18 moves from O6 to O9 and H20 moves from O10 to N5.", "unstable_mode_per_cm": "681i", "that_mode_mostly_changes": ["O6–H18", "O9–H18"], "free_energy_at_25_C_kJ_per_mol": {"ωB97M-V": -12.5, "PBE0-D3(BJ)": -21.6, "r²SCAN-D4": -30.6, "LC-ωPBE-D3(BJ)": -19.8, "ωB97M-V in C-PCM": -8.1}, "energy_without_thermal_terms_by_ωB97M-V_kJ_per_mol": -82.9, "centre": "Si2", "centre's_charge": 1.83, "centre's_neighbours": [{"atoms": "Si2–N5", "group": "NH₂, which leaves", "length_ang": 1.761, "bond_order": 0.7, "charge": -0.99, "hydrogen_bonds_accepted": 1}, {"atoms": "Si2–N1", "group": "NH₃", "length_ang": 1.966, "bond_order": 0.43, "charge": -0.77, "hydrogen_bonds_accepted": 0, "angle_from_the_leaving_atom": 90}, {"atoms": "Si2–O3", "group": "OH", "length_ang": 1.649, "bond_order": 0.75, "charge": -0.94, "hydrogen_bonds_accepted": 0, "angle_from_the_leaving_atom": 117}, {"atoms": "Si2–O4", "group": "OH", "length_ang": 1.667, "bond_order": 0.72, "charge": -0.91, "hydrogen_bonds_accepted": 0, "angle_from_the_leaving_atom": 121}, {"atoms": "Si2–O6", "group": "OH", "length_ang": 1.828, "bond_order": 0.48, "charge": -0.79, "hydrogen_bonds_accepted": 1, "angle_from_the_leaving_atom": 91}], "other_changing_bonds": [{"atoms": "N5–H20", "length_ang": 1.609, "bond_order": 0.2}, {"atoms": "O6–H18", "length_ang": 1.233, "bond_order": 0.39}, {"atoms": "O9–H18", "length_ang": 1.183, "bond_order": 0.44}, {"atoms": "O10–H20", "length_ang": 1.042, "bond_order": 0.64}]}, {"point": "intermediate 3", "what": "an adduct", "molecules": "SiH₉N₂O₃⁺ + H₂PO₄⁻ + 3 H₂O", "free_energy_at_25_C_kJ_per_mol": {"ωB97M-V": -62.4, "PBE0-D3(BJ)": -65.0, "r²SCAN-D4": -73.5, "LC-ωPBE-D3(BJ)": -66.1, "ωB97M-V in C-PCM": -56.6}, "energy_without_thermal_terms_by_ωB97M-V_kJ_per_mol": -150.8, "centre": "Si2", "centre's_charge": 1.85, "centre's_neighbours": [{"atoms": "Si2–N5", "group": "NH₃, which leaves", "length_ang": 1.957, "bond_order": 0.46, "charge": -0.78, "hydrogen_bonds_accepted": 0}, {"atoms": "Si2–N1", "group": "NH₃", "length_ang": 1.941, "bond_order": 0.44, "charge": -0.76, "hydrogen_bonds_accepted": 0, "angle_from_the_leaving_atom": 179}, {"atoms": "Si2–O3", "group": "OH", "length_ang": 1.668, "bond_order": 0.69, "charge": -0.91, "hydrogen_bonds_accepted": 1, "angle_from_the_leaving_atom": 92}, {"atoms": "Si2–O4", "group": "OH", "length_ang": 1.662, "bond_order": 0.73, "charge": -0.91, "hydrogen_bonds_accepted": 0, "angle_from_the_leaving_atom": 93}, {"atoms": "Si2–O6", "group": "OH", "length_ang": 1.645, "bond_order": 0.76, "charge": -0.94, "hydrogen_bonds_accepted": 0, "angle_from_the_leaving_atom": 93}]}, {"point": "saddle 3", "what": "Between the two ends of its descents, Si2–N5 breaks.", "unstable_mode_per_cm": "141i", "that_mode_mostly_changes": ["Si2–N5"], "free_energy_at_25_C_kJ_per_mol": {"ωB97M-V": -31.9, "PBE0-D3(BJ)": -36.4, "r²SCAN-D4": -43.4, "LC-ωPBE-D3(BJ)": -30.3, "ωB97M-V in C-PCM": -36.0}, "energy_without_thermal_terms_by_ωB97M-V_kJ_per_mol": -106.9, "centre": "Si2", "centre's_charge": 1.91, "centre's_neighbours": [{"atoms": "Si2–N5", "group": "NH₃, which leaves", "length_ang": 2.816, "bond_order": 0.11, "charge": -0.85, "hydrogen_bonds_accepted": 0}, {"atoms": "Si2–N1", "group": "NH₃", "length_ang": 1.841, "bond_order": 0.54, "charge": -0.8, "hydrogen_bonds_accepted": 0, "angle_from_the_leaving_atom": 174}, {"atoms": "Si2–O3", "group": "OH", "length_ang": 1.626, "bond_order": 0.77, "charge": -0.9, "hydrogen_bonds_accepted": 1, "angle_from_the_leaving_atom": 82}, {"atoms": "Si2–O4", "group": "OH", "length_ang": 1.627, "bond_order": 0.79, "charge": -0.9, "hydrogen_bonds_accepted": 0, "angle_from_the_leaving_atom": 76}, {"atoms": "Si2–O6", "group": "OH", "length_ang": 1.613, "bond_order": 0.81, "charge": -0.94, "hydrogen_bonds_accepted": 0, "angle_from_the_leaving_atom": 81}]}, {"point": "the products' complex", "molecules": "SiH₅NO₃ + H₂PO₄⁻ + NH₄⁺ + 3 H₂O", "free_energy_at_25_C_kJ_per_mol": {"ωB97M-V": -63.7, "PBE0-D3(BJ)": -78.9, "r²SCAN-D4": -84.8, "LC-ωPBE-D3(BJ)": -70.2, "ωB97M-V in C-PCM": -63.2}, "energy_without_thermal_terms_by_ωB97M-V_kJ_per_mol": -136.9, "centre": "Si2", "centre's_charge": 1.9, "centre's_neighbours": [{"atoms": "Si2–N5", "group": "NH₄, which leaves", "length_ang": 3.775, "bond_order": 0, "charge": -0.62, "hydrogen_bonds_accepted": 0}, {"atoms": "Si2–N1", "group": "NH₃", "length_ang": 1.845, "bond_order": 0.51, "charge": -0.81, "hydrogen_bonds_accepted": 0}, {"atoms": "Si2–O3", "group": "O", "length_ang": 1.573, "bond_order": 0.99, "charge": -1.05, "hydrogen_bonds_accepted": 2}, {"atoms": "Si2–O4", "group": "OH", "length_ang": 1.641, "bond_order": 0.74, "charge": -0.92, "hydrogen_bonds_accepted": 0}, {"atoms": "Si2–O6", "group": "OH", "length_ang": 1.623, "bond_order": 0.79, "charge": -0.95, "hydrogen_bonds_accepted": 0}]}], "barrier": {"at_25_C_kJ_per_mol": {"ωB97M-V": 30.5, "PBE0-D3(BJ)": 28.6, "r²SCAN-D4": 30.1, "LC-ωPBE-D3(BJ)": 35.8, "ωB97M-V in C-PCM": 20.6}, "range_over_the_methods_kJ_per_mol": 15.2, "that_range_as_percent_of_ωB97M-V's_barrier": 50, "by_ωB97M-V_it_runs": "from intermediate 3 to saddle 3", "its_parts_by_ωB97M-V_kJ_per_mol": {"energy_in_a_vacuum": -28.2, "the_continuum": 72.1, "zero_point_energy": -11.8, "thermal_enthalpy": 1.0, "minus_T_times_entropy": -2.6}, "the_same_rise_by_the_structures'_B3LYP-D4_kJ_per_mol": 17.7}, "rates": [{"celsius": 25, "barrier_by_ωB97M-V_kJ_per_mol": 30.5, "log10_of_the_rate_per_second_with_1_mol_per_L_of_etchant": {"ωB97M-V": 7.5, "PBE0-D3(BJ)": 7.8, "r²SCAN-D4": 7.5, "LC-ωPBE-D3(BJ)": 6.5, "ωB97M-V in C-PCM": 9.2}}, {"celsius": 80, "barrier_by_ωB97M-V_kJ_per_mol": 30.2, "log10_of_the_rate_per_second_with_1_mol_per_L_of_etchant": {"ωB97M-V": 8.4, "PBE0-D3(BJ)": 8.7, "r²SCAN-D4": 8.5, "LC-ωPBE-D3(BJ)": 7.6, "ωB97M-V in C-PCM": 9.9}}, {"celsius": 160, "barrier_by_ωB97M-V_kJ_per_mol": 30.0, "log10_of_the_rate_per_second_with_1_mol_per_L_of_etchant": {"ωB97M-V": 9.3, "PBE0-D3(BJ)": 9.6, "r²SCAN-D4": 9.4, "LC-ωPBE-D3(BJ)": 8.7, "ωB97M-V in C-PCM": 9.2}}], "ways_into_side_wells": [{"from": "intermediate 3", "to": "an adduct", "point": "saddle 4", "what": "Between the two ends of its descents, Si2–O9 forms.", "unstable_mode_per_cm": "97i", "that_mode_mostly_changes": ["Si2–O9"], "free_energy_at_25_C_kJ_per_mol": {"ωB97M-V": -21.5, "PBE0-D3(BJ)": -19.7, "r²SCAN-D4": -29.0, "LC-ωPBE-D3(BJ)": -24.4, "ωB97M-V in C-PCM": -13.7}, "energy_without_thermal_terms_by_ωB97M-V_kJ_per_mol": -104.6, "centre": "Si2", "centre's_charge": 1.85, "centre's_neighbours": [{"atoms": "Si2–N5", "group": "NH₃, which leaves", "length_ang": 1.949, "bond_order": 0.44, "charge": -0.76, "hydrogen_bonds_accepted": 0}, {"atoms": "Si2–N1", "group": "NH₃", "length_ang": 1.957, "bond_order": 0.45, "charge": -0.76, "hydrogen_bonds_accepted": 0, "angle_from_the_leaving_atom": 168}, {"atoms": "Si2–O3", "group": "OH", "length_ang": 1.683, "bond_order": 0.68, "charge": -0.94, "hydrogen_bonds_accepted": 0, "angle_from_the_leaving_atom": 89}, {"atoms": "Si2–O4", "group": "OH", "length_ang": 1.665, "bond_order": 0.69, "charge": -0.93, "hydrogen_bonds_accepted": 0, "angle_from_the_leaving_atom": 96}, {"atoms": "Si2–O9", "group": "O(P)", "length_ang": 2.618, "bond_order": 0.12, "charge": -1.08, "hydrogen_bonds_accepted": 0, "angle_from_the_leaving_atom": 85}, {"atoms": "Si2–O12", "group": "OH", "length_ang": 1.686, "bond_order": 0.69, "charge": -0.9, "hydrogen_bonds_accepted": 1, "angle_from_the_leaving_atom": 87}]}, {"from": "an adduct", "to": "an adduct", "point": "saddle 5", "what": "Between the two ends of its descents, H23 moves from O7 to O13 and H27 moves from O13 to O12.", "unstable_mode_per_cm": "178i", "that_mode_mostly_changes": ["O7–H23", "O12–H27", "O13–H23"], "free_energy_at_25_C_kJ_per_mol": {"ωB97M-V": -37.9, "PBE0-D3(BJ)": -41.9, "r²SCAN-D4": -52.6, "LC-ωPBE-D3(BJ)": -49.1, "ωB97M-V in C-PCM": -29.1}, "energy_without_thermal_terms_by_ωB97M-V_kJ_per_mol": -121.0, "centre": "Si2", "centre's_charge": 1.8, "centre's_neighbours": [{"atoms": "Si2–N5", "group": "NH₃, which leaves", "length_ang": 1.95, "bond_order": 0.45, "charge": -0.76, "hydrogen_bonds_accepted": 0}, {"atoms": "Si2–N1", "group": "NH₃", "length_ang": 1.96, "bond_order": 0.44, "charge": -0.75, "hydrogen_bonds_accepted": 0, "angle_from_the_leaving_atom": 179}, {"atoms": "Si2–O3", "group": "OH", "length_ang": 1.766, "bond_order": 0.56, "charge": -0.86, "hydrogen_bonds_accepted": 2, "angle_from_the_leaving_atom": 90}, {"atoms": "Si2–O4", "group": "OH", "length_ang": 1.733, "bond_order": 0.61, "charge": -0.95, "hydrogen_bonds_accepted": 0, "angle_from_the_leaving_atom": 91}, {"atoms": "Si2–O9", "group": "O(P)", "length_ang": 1.759, "bond_order": 0.52, "charge": -1.0, "hydrogen_bonds_accepted": 0, "angle_from_the_leaving_atom": 91}, {"atoms": "Si2–O12", "group": "OH", "length_ang": 1.776, "bond_order": 0.53, "charge": -0.84, "hydrogen_bonds_accepted": 1, "angle_from_the_leaving_atom": 91}], "other_changing_bonds": [{"atoms": "O7–H23", "length_ang": 1.354, "bond_order": 0.3}, {"atoms": "O12–H27", "length_ang": 1.398, "bond_order": 0.26}, {"atoms": "O13–H23", "length_ang": 1.101, "bond_order": 0.53}, {"atoms": "O13–H27", "length_ang": 1.075, "bond_order": 0.57}], "other_imaginary_modes_counted_as_real_per_cm": ["62i"]}, {"from": "an adduct", "to": "an adduct", "point": "saddle 6", "what": "Between the two ends of its descents, Si2–O12 breaks.", "unstable_mode_per_cm": "64i", "that_mode_mostly_changes": ["Si2–O12"], "free_energy_at_25_C_kJ_per_mol": {"ωB97M-V": -26.7, "PBE0-D3(BJ)": -25.8, "r²SCAN-D4": -32.3, "LC-ωPBE-D3(BJ)": -31.4, "ωB97M-V in C-PCM": -17.8}, "energy_without_thermal_terms_by_ωB97M-V_kJ_per_mol": -112.0, "centre": "Si2", "centre's_charge": 1.85, "centre's_neighbours": [{"atoms": "Si2–N5", "group": "NH₃, which leaves", "length_ang": 1.924, "bond_order": 0.47, "charge": -0.76, "hydrogen_bonds_accepted": 0}, {"atoms": "Si2–N1", "group": "NH₃", "length_ang": 1.921, "bond_order": 0.49, "charge": -0.77, "hydrogen_bonds_accepted": 0, "angle_from_the_leaving_atom": 165}, {"atoms": "Si2–O3", "group": "OH", "length_ang": 1.674, "bond_order": 0.67, "charge": -0.89, "hydrogen_bonds_accepted": 1, "angle_from_the_leaving_atom": 97}, {"atoms": "Si2–O4", "group": "OH", "length_ang": 1.677, "bond_order": 0.72, "charge": -0.91, "hydrogen_bonds_accepted": 0, "angle_from_the_leaving_atom": 85}, {"atoms": "Si2–O9", "group": "O(P)", "length_ang": 1.678, "bond_order": 0.64, "charge": -0.99, "hydrogen_bonds_accepted": 0, "angle_from_the_leaving_atom": 85}, {"atoms": "Si2–O12", "group": "OH₂", "length_ang": 2.779, "bond_order": 0.08, "charge": -0.76, "hydrogen_bonds_accepted": 1, "angle_from_the_leaving_atom": 86}]}, {"from": "the reactants' complex", "to": "an adduct", "point": "saddle 7", "what": "Between the two ends of its descents, Si2–O6 forms and H23 moves from O7 to O3.", "unstable_mode_per_cm": "580i", "that_mode_mostly_changes": ["O7–H23", "O3–H23"], "free_energy_at_25_C_kJ_per_mol": {"ωB97M-V": 22.0, "PBE0-D3(BJ)": 13.2, "r²SCAN-D4": 4.7, "LC-ωPBE-D3(BJ)": 16.9, "ωB97M-V in C-PCM": 29.0}, "energy_without_thermal_terms_by_ωB97M-V_kJ_per_mol": -43.0, "centre": "Si2", "centre's_charge": 1.87, "centre's_neighbours": [{"atoms": "Si2–N5", "group": "NH₃, which leaves", "length_ang": 1.817, "bond_order": 0.58, "charge": -0.82, "hydrogen_bonds_accepted": 0}, {"atoms": "Si2–N1", "group": "NH₃", "length_ang": 1.842, "bond_order": 0.54, "charge": -0.79, "hydrogen_bonds_accepted": 0, "angle_from_the_leaving_atom": 97}, {"atoms": "Si2–O3", "group": "OH", "length_ang": 1.57, "bond_order": 0.98, "charge": -0.99, "hydrogen_bonds_accepted": 0, "angle_from_the_leaving_atom": 117}, {"atoms": "Si2–O4", "group": "OH", "length_ang": 1.62, "bond_order": 0.81, "charge": -0.89, "hydrogen_bonds_accepted": 0, "angle_from_the_leaving_atom": 111}, {"atoms": "Si2–O6", "group": "OH₂", "length_ang": 2.634, "bond_order": 0.12, "charge": -0.79, "hydrogen_bonds_accepted": 0, "angle_from_the_leaving_atom": 77}], "other_changing_bonds": [{"atoms": "O3–H23", "length_ang": 1.169, "bond_order": 0.45}, {"atoms": "O7–H23", "length_ang": 1.241, "bond_order": 0.39}]}], "net_reaction": {"about": "That bond's reaction with the neutral reagent, between separate molecules in the continuum with no explicit water, each at 1 mol/L but for water, which is pure. Against eight measured equilibria, ωB97M-V's net reactions are 28 kJ/mol (109%) too favourable for the four in which HF replaces a borate's OH, and 6 (47%) off on average for the rest.", "smiles": "N[Si](N)(O)O + O >> N + N[Si](O)(O)O", "free_energy_at_25_C_kJ_per_mol": {"ωB97M-V": -47.7, "PBE0-D3(BJ)": -45.5, "r²SCAN-D4": -50.4, "LC-ωPBE-D3(BJ)": -44.7, "CCSD(T)": -47.5, "ωB97M-V in C-PCM": -53.0}, "energy_without_thermal_terms_by_ωB97M-V_kJ_per_mol": -37.2}, "other_saddles_or_held_points": {"about": "These are the structures' own B3LYP-D4 energies, with no thermal terms, above the reactants' complex. None is on the paths above.", "list": [{"between": ["an adduct", "an adduct"], "is_a_saddle": true, "energy_kJ_per_mol": 10.4, "changing_bonds_ang": ["N–H 1.53", "O–H 1.28", "O–H 1.07", "O–H 1.15"]}, {"between": ["intermediate 3", "an adduct"], "is_a_saddle": true, "energy_kJ_per_mol": 12.7, "changing_bonds_ang": ["O–H 1.12", "O–H 1.32"]}, {"between": ["intermediate 2", "an adduct"], "is_a_saddle": true, "energy_kJ_per_mol": 16.5, "changing_bonds_ang": ["O–H 1.23", "O–H 1.19"]}, {"between": ["intermediate 1", "an adduct"], "is_a_saddle": true, "energy_kJ_per_mol": 17.4, "changing_bonds_ang": ["O–H 1.23", "O–H 1.18"]}, {"between": ["intermediate 3", "an adduct"], "is_a_saddle": true, "energy_kJ_per_mol": 20.5, "changing_bonds_ang": ["N–H 1.56", "O–H 1.06", "O–H 1.14", "O–H 1.28"]}, {"between": ["the products' complex", "an adduct"], "is_a_saddle": true, "energy_kJ_per_mol": 25.2, "changing_bonds_ang": ["Si–N 2.77"]}, {"between": ["the reactants' complex", "an adduct"], "is_a_saddle": true, "energy_kJ_per_mol": 30.2, "changing_bonds_ang": ["Si–O 2.86"]}]}, "starts_in_the_search": 9158, "series": ["Si–NH₂, with NH₂ or OH on the centre, in which what changes is the number of OH groups on the centre", "Si(NH₂)(OH)₂–NH₂ with each etchant"], "structures_ang": {"the separate cluster": ["N -1.105 -0.636 -1.033", "Si 0.102 0.155 -0.137", "N -0.211 -0.137 1.510", "O 1.692 -0.255 -0.388", "O 0.032 1.710 -0.703", "H -1.386 -1.586 -0.805", "H -1.252 -0.430 -2.019", "H -1.145 -0.020 1.897", "H 0.505 0.013 2.217", "H 1.991 -1.107 -0.038", "H 0.778 2.294 -0.502"], "the reactants' complex": ["N 0.103 3.635 0.859", "Si 0.371 2.061 0.347", "O 0.286 0.977 1.554", "O 1.725 1.964 -0.522", "N -0.955 1.479 -0.795", "O 3.074 -2.710 -1.616", "O 0.756 -1.637 0.998", "P -0.153 -2.200 -0.198", "O -0.237 -1.142 -1.283", "O 0.701 -3.446 -0.689", "O -1.466 -2.718 0.312", "O -3.278 -0.887 1.096", "O -1.971 0.755 2.782", "O 2.085 -0.160 -2.097", "H 0.238 4.442 0.254", "H -0.465 3.851 1.675", "H -0.573 0.894 2.095", "H -0.793 0.464 -1.039", "H -1.890 1.538 -0.371", "H -0.998 2.010 -1.674", "H 3.748 -2.709 -0.919", "H 2.893 -1.759 -1.804", "H 0.596 -0.683 1.221", "H 1.912 1.191 -1.128", "H 1.617 -3.205 -1.030", "H -2.621 -1.561 0.772", "H -3.561 -0.407 0.303", "H -2.485 0.135 2.193", "H -1.923 0.316 3.646", "H 1.189 -0.561 -1.905", "H 2.079 0.071 -3.039"], "saddle 1": ["N -2.146 3.161 1.027", "Si -0.875 2.101 0.713", "O -0.228 1.120 1.866", "O -0.602 1.588 -0.810", "N 0.499 3.388 0.815", "O 0.755 -4.314 -2.353", "O 1.492 -2.052 0.668", "P -0.014 -1.891 0.164", "O -0.048 -0.990 -1.054", "O -0.410 -3.376 -0.205", "O -0.903 -1.440 1.301", "O -2.650 0.516 0.757", "O 2.427 0.312 1.476", "O 1.197 -1.806 -3.301", "H -2.010 4.153 1.202", "H -3.111 2.866 1.127", "H -0.486 0.162 1.834", "H 0.564 3.835 1.738", "H 1.417 2.966 0.631", "H 0.384 4.144 0.129", "H 1.603 -4.742 -2.160", "H 0.985 -3.462 -2.808", "H 1.903 -1.188 0.972", "H -0.402 0.615 -0.937", "H 0.055 -3.762 -1.018", "H -3.083 0.462 -0.109", "H -2.194 -0.356 0.879", "H 1.565 0.712 1.726", "H 2.942 0.280 2.296", "H 0.729 -1.433 -2.507", "H 0.644 -1.569 -4.060"], "intermediate 1": ["N -1.912 2.398 0.727", "Si -0.494 1.503 0.420", "O 0.430 0.798 1.612", "O 0.131 1.313 -1.105", "N 0.595 3.110 0.601", "O -2.559 -0.486 -2.138", "O 2.028 -2.213 -0.860", "P 0.483 -2.295 -1.213", "O 0.099 -1.228 -2.207", "O 0.364 -3.754 -1.861", "O -0.359 -2.331 0.043", "O -1.592 -0.053 0.283", "O 2.793 -0.106 0.502", "O 0.091 -1.700 2.630", "H -1.933 3.402 0.875", "H -2.829 1.972 0.819", "H 0.193 -0.075 2.015", "H 0.510 3.548 1.524", "H 1.587 2.895 0.469", "H 0.359 3.827 -0.093", "H -1.643 -0.799 -2.338", "H -2.697 0.283 -2.711", "H 2.311 -1.393 -0.338", "H 0.083 0.426 -1.529", "H 0.806 -3.848 -2.722", "H -1.115 -0.948 0.274", "H -2.124 -0.085 -0.568", "H 1.996 0.263 0.955", "H 3.398 -0.362 1.216", "H 0.047 -2.102 1.729", "H 0.953 -1.962 2.988"], "intermediate 2": ["N -2.312 -1.493 -2.314", "Si -1.170 -0.048 -1.722", "O 0.096 -0.790 -2.459", "O -2.105 0.996 -2.610", "N -1.482 -0.381 -0.041", "O -0.087 1.426 -1.122", "O 3.101 -0.750 0.338", "P 1.920 -0.384 1.186", "O 1.314 0.992 0.918", "O 0.758 -1.465 1.039", "O 2.373 -0.487 2.704", "O -0.794 1.644 2.519", "O 2.664 0.014 -2.226", "O 0.440 0.099 4.402", "H -2.283 -1.585 -3.335", "H -2.025 -2.402 -1.936", "H 1.642 -0.294 3.372", "H 0.534 1.261 -0.301", "H -2.257 -1.006 0.178", "H -0.105 -1.101 0.637", "H 0.450 1.871 -1.799", "H -1.539 0.422 0.588", "H 1.021 -0.442 -2.368", "H -3.297 -1.360 -2.060", "H -0.115 -0.668 4.609", "H -0.018 1.506 1.921", "H -0.814 2.595 2.703", "H 3.228 -0.506 -2.816", "H 2.901 -0.281 -1.307", "H -0.116 0.677 3.820", "H -1.922 1.942 -2.517"], "saddle 2": ["N -2.483 -1.365 -2.179", "Si -1.161 -0.002 -1.670", "O -0.019 -0.992 -2.330", "O -2.038 1.050 -2.621", "N -1.556 -0.248 0.028", "O 0.089 1.257 -1.230", "O 2.891 -1.362 0.204", "P 1.846 -0.725 1.061", "O 1.491 0.733 0.664", "O 0.500 -1.548 1.080", "O 2.366 -0.698 2.549", "O -0.371 1.915 2.392", "O 2.667 -0.551 -2.383", "O 0.647 0.234 4.282", "H -2.460 -1.530 -3.190", "H -2.304 -2.272 -1.734", "H 1.699 -0.368 3.239", "H 0.841 0.972 -0.295", "H -2.414 -0.751 0.257", "H -0.334 -1.069 0.681", "H -0.250 2.143 -1.024", "H -1.515 0.586 0.616", "H 0.929 -0.712 -2.352", "H -3.446 -1.102 -1.947", "H -0.019 -0.425 4.531", "H 0.316 1.611 1.757", "H -0.190 2.856 2.534", "H 2.937 0.379 -2.414", "H 2.836 -0.834 -1.448", "H 0.172 0.884 3.704", "H -1.669 1.934 -2.762"], "intermediate 3": ["N 0.719 2.591 -2.126", "Si 1.149 0.833 -1.425", "O -0.489 0.526 -1.352", "O 1.988 0.572 -2.836", "N 1.584 -0.947 -0.738", "O 1.848 1.581 -0.138", "O -0.301 -1.409 1.360", "P -0.860 -0.287 2.207", "O 0.025 0.233 3.300", "O -2.240 -0.727 2.876", "O -1.294 0.925 1.244", "O -3.861 -1.658 0.956", "O -1.718 -1.857 -0.838", "O 2.525 0.415 2.206", "H 0.118 3.117 -1.483", "H 0.224 2.543 -3.021", "H -1.041 0.818 0.292", "H 2.441 -0.272 -2.969", "H 1.037 -1.146 0.125", "H 2.576 -1.052 -0.505", "H 2.124 1.095 0.681", "H -1.174 -1.849 -0.002", "H -4.506 -0.992 0.669", "H 1.556 3.162 -2.280", "H -2.898 -1.072 2.201", "H -3.231 -1.749 0.204", "H -0.854 -0.392 -1.344", "H 1.359 -1.703 -1.394", "H -1.532 -2.702 -1.275", "H 1.657 0.370 2.686", "H 3.069 1.031 2.719"], "saddle 3": ["N -0.275 2.471 -0.593", "Si 0.842 1.145 -1.212", "O -0.231 -0.074 -1.289", "O 1.303 1.861 -2.599", "N 2.499 -0.772 -2.441", "O 1.986 1.034 -0.080", "O -2.302 -1.025 2.230", "P -2.477 0.254 1.469", "O -1.432 1.327 1.671", "O -3.936 0.799 1.858", "O -2.645 -0.018 -0.100", "O 0.503 -2.479 -0.615", "O 0.090 -2.216 2.044", "O 1.073 0.384 2.292", "H 0.226 3.342 -0.383", "H -0.752 2.156 0.292", "H -1.778 -0.058 -0.587", "H 1.887 1.295 -3.132", "H 2.441 -1.111 -3.404", "H 2.210 -1.551 -1.844", "H 1.699 0.760 0.850", "H -0.830 -1.848 2.157", "H 0.342 -2.486 0.365", "H -1.019 2.715 -1.259", "H -4.151 1.666 1.473", "H -0.064 -3.175 -0.979", "H 0.062 -1.021 -1.088", "H 3.489 -0.606 -2.249", "H 0.170 -2.952 2.668", "H 0.902 -0.584 2.293", "H 0.168 0.769 2.189"], "the products' complex": ["N 0.439 2.952 -0.556", "Si 1.004 1.392 -1.362", "O -0.253 0.455 -1.484", "O 1.564 1.890 -2.823", "N -0.061 -2.116 -2.259", "O 2.260 0.911 -0.454", "O -1.671 -2.221 1.123", "P -1.821 -0.759 1.437", "O -0.691 -0.125 2.220", "O -3.197 -0.636 2.269", "O -2.139 0.101 0.146", "O 0.682 -3.137 0.273", "O -0.199 2.495 2.117", "O 1.807 -0.856 1.438", "H 1.165 3.679 -0.546", "H 0.157 2.798 0.450", "H -1.339 0.258 -0.501", "H 2.464 2.244 -2.887", "H -0.142 -1.083 -2.006", "H 0.600 -2.240 -3.033", "H 2.103 0.227 0.271", "H -0.430 1.527 2.180", "H -0.203 -2.873 0.653", "H -0.373 3.360 -1.035", "H -3.384 0.263 2.586", "H 0.827 -4.059 0.532", "H -0.975 -2.482 -2.542", "H 0.276 -2.636 -1.419", "H -0.997 2.966 2.401", "H 0.925 -0.570 1.789", "H 1.603 -1.724 1.023"], "saddle 4": ["N 0.909 1.291 -1.391", "Si 1.820 -0.221 -0.546", "O 2.500 0.852 0.558", "O 3.060 -0.328 -1.652", "N 2.424 -1.695 0.578", "O -2.505 3.139 1.166", "O -1.697 -1.653 1.769", "P -1.391 -0.221 1.134", "O 0.052 0.166 1.346", "O -1.807 -0.204 -0.326", "O -2.367 0.656 2.028", "O 0.596 -1.241 -1.098", "O -0.447 -3.448 0.229", "O -2.398 2.203 -1.389", "H 1.559 2.072 -1.516", "H 0.134 1.640 -0.819", "H -2.211 1.282 -1.063", "H 2.885 -0.866 -2.436", "H 2.401 -2.603 0.104", "H 1.829 -1.779 1.409", "H -2.468 2.933 0.196", "H -1.704 3.653 1.351", "H -1.243 -2.390 1.264", "H 0.518 1.071 -2.313", "H 1.877 1.064 1.270", "H 0.040 -2.779 -0.310", "H -0.316 -0.866 -1.076", "H 3.380 -1.545 0.910", "H 0.241 -3.967 0.673", "H -2.400 1.627 1.753", "H -3.272 2.157 -1.803"], "saddle 5": ["N 1.802 -0.684 1.423", "Si 1.032 -0.269 -0.332", "O 1.067 1.451 0.065", "O 2.615 -0.316 -1.035", "N 0.225 0.142 -2.059", "O -0.408 2.151 2.253", "O -2.776 -1.503 0.329", "P -2.078 -0.143 0.293", "O -0.548 -0.365 0.436", "O -2.414 0.697 -0.914", "O -2.489 0.609 1.642", "O 0.865 -2.010 -0.646", "O -1.197 -3.302 -0.207", "O -0.977 3.080 -1.005", "H 1.087 -0.707 2.155", "H 2.499 0.009 1.708", "H -1.620 2.335 -1.004", "H 2.965 0.525 -1.358", "H 0.689 0.931 -2.517", "H -0.772 0.392 -1.965", "H -0.579 3.102 2.185", "H 0.174 1.935 1.476", "H -1.938 -2.532 0.058", "H 2.266 -1.595 1.429", "H 1.936 1.872 0.011", "H 1.579 -2.406 -1.164", "H -0.276 -2.779 -0.398", "H 0.283 -0.653 -2.699", "H -1.059 -3.871 0.568", "H -1.778 1.262 1.924", "H -0.173 2.640 -0.653"], "saddle 6": ["N 0.102 1.522 -1.158", "Si 1.192 0.448 0.004", "O 1.575 1.648 1.106", "O 2.413 0.395 -1.143", "N 2.152 -0.985 0.858", "O -0.442 2.764 2.585", "O -2.290 -1.518 1.075", "P -1.732 -0.127 0.998", "O -0.172 -0.233 0.706", "O -2.353 0.820 0.000", "O -1.803 0.492 2.467", "O 0.270 -1.479 -1.774", "O -0.653 -3.356 -0.020", "O -2.263 -0.454 -2.525", "H 0.490 2.461 -1.298", "H -0.860 1.614 -0.783", "H -2.421 0.019 -1.679", "H 2.305 0.883 -1.971", "H 1.967 -1.881 0.395", "H 1.869 -1.098 1.836", "H -0.855 3.475 2.069", "H 0.327 2.464 2.043", "H -1.198 -4.052 -0.416", "H -0.006 1.100 -2.086", "H 2.343 2.201 0.898", "H 0.926 -1.845 -2.385", "H -0.019 -2.235 -1.203", "H 3.167 -0.847 0.839", "H -1.297 -2.732 0.411", "H -1.355 1.388 2.540", "H -1.377 -0.853 -2.388"], "saddle 7": ["N -1.786 -1.743 -1.972", "Si -0.673 -0.295 -1.733", "O 0.755 -0.930 -1.880", "O -1.306 0.719 -2.825", "N -1.225 0.125 -0.053", "O 0.750 1.853 -1.183", "O 2.457 -1.274 -0.209", "P 2.046 -0.582 1.114", "O 2.184 0.926 1.029", "O 0.661 -1.047 1.553", "O 3.134 -1.038 2.219", "O -0.699 -3.106 0.330", "O 0.661 2.544 2.530", "O -1.187 2.886 0.584", "H -1.612 -2.213 -2.870", "H -1.558 -2.429 -1.217", "H 3.129 -1.992 2.402", "H 1.348 1.580 -0.446", "H -2.147 -0.265 0.179", "H -0.546 -0.269 0.663", "H 0.176 2.529 -0.778", "H -1.291 1.154 0.132", "H 1.592 -1.105 -1.084", "H -2.794 -1.544 -1.931", "H -0.597 2.842 1.383", "H -0.122 -2.457 0.805", "H -0.099 -3.813 0.049", "H 1.238 1.907 2.025", "H 0.345 2.044 3.298", "H -1.958 3.414 0.837", "H -0.875 1.579 -2.954"]}, "run_times": ["search by a learned potential (OrbMol-v2) plus a model of solvation (31 atoms): 764 s on 32 vCPUs (AMD EPYC).", "convergence of saddles, with the descents to their ends, by B3LYP-D4 in C-PCM water, in PySCF, 15 runs (31 atoms): 423 to 980 s each on 16 vCPUs (AMD EPYC, Intel Xeon).", "relaxation of the lowest candidates by B3LYP-D4 in C-PCM water, in PySCF, 6 runs (31 atoms): 54 to 597 s each on 16 vCPUs (AMD EPYC, Intel Xeon).", "vibrations by B3LYP-D4 in C-PCM water, in PySCF, 12 runs (31 atoms): 707 to 1,279 s each on 32 vCPUs (AMD EPYC, Intel Xeon).", "def2-TZVPD single points in PySCF, in four functionals in SMD water, and in ωB97M-V also in C-PCM and a vacuum, 18 runs (31 atoms): 687 to 1,385 s each on 8 vCPUs (AMD EPYC, Intel Xeon).", "search by a learned potential (OrbMol-v2) plus a model of solvation, 3 runs (11 to 20 atoms): 59 to 636 s each on 16 vCPUs (AMD EPYC, Intel Xeon).", "relaxation of the lowest candidates by B3LYP-D4 in C-PCM water, in PySCF, 4 runs (3 to 11 atoms): 17 to 113 s each on 4 vCPUs (AMD EPYC, Intel Xeon).", "vibrations by B3LYP-D4 in C-PCM water, in PySCF, 4 runs (3 to 11 atoms): 7 to 155 s each on 4 vCPUs (AMD EPYC).", "relaxation of the lowest candidates by B3LYP-D4 in C-PCM water, in PySCF, 2 runs (20 atoms): 146 to 182 s each on 8 vCPUs (AMD EPYC).", "vibrations by B3LYP-D4 in C-PCM water, in PySCF, 2 runs (20 atoms): 343 to 352 s each on 16 vCPUs (AMD EPYC, Intel Xeon).", "def2-TZVPD single points in PySCF, in four functionals in SMD water, and in ωB97M-V also in C-PCM and a vacuum, 6 runs (3 to 20 atoms): 14 to 464 s each on 4 vCPUs (AMD EPYC, Intel Xeon).", "search by a learned potential (OrbMol-v2) plus a model of solvation, 3 runs (3 to 10 atoms): 10 to 237 s each on 4 vCPUs (AMD EPYC)."]}